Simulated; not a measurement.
{"formula": "LaIr2Sb2", "space_group": "P4/nmm", "property": "magnetic ground state among collinear orders", "method": {"name": "r²SCAN", "program": "dft", "known_error": "On metals with no moment on V to Ni or in an f shell in our tests, it told rightly whether a magnet has a net moment or is an antiferromagnet in 4 of 7, gave moments to 7 of 18 that have no magnetic order, and made weak magnets' moments several times too large. Its competing phases and elements may have used any of our builds. Put on one zero, their energies agreed within 0.13 meV per atom in nine of ten, but about one magnetic run in fifty ended in another state."}, "notes": ["The moments are spins alone, and a site's is that within a sphere whose radius is about 0.4 of its atom's shortest bond.", "A label such as Ir1 counts that element's sites, in the structure's order.", "The values with spin–orbit coupling rest on a further run, with no atom moved and the spins started along c. All the others leave it out.", "The polarisation is averaged over about 0.1 eV.", "The magnetic orders were compared without spin–orbit coupling, which is strong on Ir, and can change which is lowest.", "r²SCAN can give a metal moments that are too large, or that the real one lacks, and can choose the wrong order."], "caution": "Some of these results are doubtful; see the notes after them.", "values": {"magnetic_order": "ferromagnetic", "kind_of_order_is_decided_in_this_method": false, "net_moment_μB_per_formula_unit": 0.38, "magnetisation_T": 0.041, "site_moments_μB": {"Ir1": 0.36}, "spin_polarisation_at_fermi_level_percent": 12, "with_spin_orbit": {"sizes_of_spin_moments_μB": {"Ir": {"from": 0.0, "to": 0.33}}, "net_spin_moment_μB_per_formula_unit": 0.33}, "without_it_on_the_same_k_points": {"sizes_of_spin_moments_μB": {"Ir": {"from": 0.01, "to": 0.36}}, "net_spin_moment_μB_per_formula_unit": 0.37}, "list_of_orders": [{"order": "parallel spins", "energy_meV_per_magnetic_atom": 0}, {"order": "spins opposed in none of the Ir1–Ir1 pairs at 3.23 Å and all at 10.49 Å", "energy_meV_per_magnetic_atom": 0.1}, {"order": "spins opposed in 1/4 of the Ir1–Ir1 pairs at 3.23 Å and none at 10.49 Å (0.2 μB on Ir)", "energy_meV_per_magnetic_atom": 17.0}, {"order": "spins opposed in half of the Ir1–Ir1 pairs at 3.23 Å and all at 10.49 Å (0.2 μB on Ir)", "energy_meV_per_magnetic_atom": 18.5}]}, "structure": {"origin_choice": 2, "cell": {"a": 4.577, "c": 10.459}, "sites": [["La", "2c", 0.25, 0.25, 0.2467], ["Ir", "2a", 0.75, 0.25, 0], ["Ir", "2c", 0.25, 0.25, 0.6207], ["Sb", "2b", 0.75, 0.25, 0.5], ["Sb", "2c", 0.25, 0.25, 0.8684]], "relaxed_in": "r²SCAN", "starting_structure": "a calculated one, made by putting other elements into a structure from the Materials Project or the Crystallography Open Database and relaxing it with the learned potential PET-OMat"}, "ground_state": {"method": "r²SCAN", "program": "dft", "energy_above_hull_meV_per_atom": 21}, "notes_on_the_results": {"notes": ["By their coarse meshes of k-points, the list's energies can be several meV off.", "The magnetic order is undecided, since the lowest states are too close to rank with confidence. One of them has opposed spins and no net moment, and the values are for another.", "This is the lowest state found from ten collinear starts. The list's distances and energies, per magnetic atom, are from rougher runs with fewer k-points, on the structure relaxed from parallel spins. With the two compared states relaxed and with the full k-points, the best other state lies 0.4 meV per magnetic atom higher. The list leaves out further states, from +19.7 up. The atoms that count as magnetic here are half of the Ir."]}}